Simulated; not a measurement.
{"material": "amorphous SiO₂/largely crystalline HfO₂ with an oxide layer of 50% Pa and 50% Ti, at 3.6×10¹⁴ cations/cm²", "family": "thinner and thicker dipole layers between amorphous silica and largely crystalline hafnia", "design": {"dopant": "Pa", "codopant": "Ti", "share": 50, "cations": 4}, "added_cations_1e14_per_cm2": {"Pa": 1.81, "Ti": 1.81}, "method": "Learned potentials made this structure. NEP89 quenched the two films, and PET-MAD relaxed them, and then, with every mass set to 25 u, melted the middle of the stack at 5000 K, held it at 3200 K for 4.5 ps, cooled it to 1400 K in 9 ps and then to 100 K, and relaxed it. r²SCAN at 500 eV (PAW, Γ point, dipole correction) then relaxed it for up to 12 steps, towards 0.12 eV/Å. Atoms tagged 0 stayed where the potentials put them, and those tagged 2 moved as one body. The undoped stacks' and crystalline oxides' values were calculated beforehand in the DFT code, with the same PAW files. A threshold shift is the vacuum step of a blank, which is the same stack with a layer of HfO₂, less this stack's. The blank's layer has as many cations as this one. What HSE06 adds to the blank is taken from a blank with eight. No cell was tested for whether bonds still join the silica to the hafnia.", "check_against_measurements": "At this dose the method failed its check. With La, Al and Y, mean shifts from the blank were 0.165 V off, where predicting no shift gives 0.166, though the three came out in the measured order. From the stack with no layer, which wasn't the check's zero, they were 0.05 V off. The measured values were interpolated or scaled from other doses, and the other elements and quantities are unchecked at this one. No measured shift was compared for Pa. Measured with Ti alone, in other stacks: about +0.25 V for 1 nm of its oxide (Maeng et al., Applied Physics Letters 96, 082905, 2010).", "limits": "There is no silicon channel, gate metal or fixed charge, and the layer was put at the interface by hand. The potentials have no explicit long-range electrostatics. PET-MAD's energies favour large dipoles more than r²SCAN's do, so it probably exaggerates differences between layers. The slab's free faces can set its gap. The melt's height is fixed by an assumed volume for each oxide, which the added thickness mostly repeats.", "note": "This is one small glass. Its step scatters from glass to glass by 0.6 to 1.2 V, depending on the layer, so only the mean of many is a prediction. A state's shares are as the DFT code divides it among the atoms, and another division would give other shares.", "zero_of_the_shifts": "The blank only adds HfO₂ to HfO₂, which should shift nothing, yet its vacuum step lies 0.21 ± 0.05 V from that of the stack with no layer, for an unknown cause. So the zero of these shifts is unsure by about that much, and those from the blank were mostly more negative than the measured ones. This layer's mean shift is negative from the blank and positive from the stack with no layer, so the calculation doesn't show which way it moves a threshold.", "threshold_shift_of_all_cells_V": {"mean": -0.113, "standard_error": 0.058, "cells": 128, "mean_from_the_stack_with_no_layer": 0.1}, "r2SCAN": {"vacuum_step_hafnia_less_silica_eV": -1.401, "slab_gap_eV": 2.989, "highest_filled_state_shares": {"O": 0.94, "Si": 0.03, "Hf": 0.0, "Ti": 0.02, "Pa": 0.0}, "lowest_empty_state_shares": {"O": 0.13, "Si": 0.0, "Hf": 0.02, "Ti": 0.02, "Pa": 0.84}, "threshold_shift_V": 0.318, "largest_force_left_eV_per_angstrom": 0.107, "dopants": {"Pa": {"effective_coordination_number": 4.66, "oxygen_bond_angstrom": 2.162, "share_of_its_oxygens_on_Si": 0.0, "share_of_its_oxygens_on_Hf": 0.78}, "Ti": {"effective_coordination_number": 4.66, "oxygen_bond_angstrom": 1.865, "share_of_its_oxygens_on_Si": 0.38, "share_of_its_oxygens_on_Hf": 0.5}}, "Si_O_Si_bridges": 42, "oxygens_on_one_Si": 12, "O_O_bonds": 0}, "structure_from_the_learned_potentials": {"cell_angstrom": [10.5, 10.5, 28.0], "elements": "O O Si Si Si Si O Si O O O Si O O O O O O O O Si Si Si Si O O O O O O O Si O O O O O O Si O Si O O O Si Si Si Si O O Si Si Si O O O Si O O O O O O Si Si Si O O O O O O Hf O O O Hf O Hf O O Hf Hf O Hf O O O O Hf O Hf Hf O O O O O O O O O O O O O O O O Hf O O Hf Hf O Hf O O O O Hf Hf Hf O Hf Hf Hf Hf O O O O O O Hf O O O O Hf Hf O O Hf O O O Ti O Ti O O O O Pa Pa O", "tags": "0100001111100111010100100100001000100110110110111110111110110001001100001121112222212221222111221122212121111112122221121212122112112221121121211111111111111", "positions_angstrom": [[1.488, 1.186, 7.027], [3.563, 0.984, 10.48], [5.208, 3.607, 6.371], [2.001, 6.512, 8.592], [0.108, 1.765, 7.721], [2.524, 10.424, 6.801], [9.164, 2.304, 10.774], [8.019, 9.591, 12.549], [2.435, 0.824, 13.258], [6.589, 9.337, 13.334], [7.268, 1.148, 9.584], [10.142, 4.735, 8.021], [2.964, 9.984, 8.32], [0.705, 5.099, 11.255], [5.388, 9.66, 9.944], [6.389, 7.095, 14.39], [0.076, 7.246, 5.227], [2.046, 0.388, 18.994], [6.92, 10.474, 6.239], [4.197, 8.668, 14.323], [5.449, 0.636, 6.573], [6.545, 5.991, 6.512], [4.674, 5.862, 11.761], [3.738, 6.014, 6.236], [5.057, 3.62, 7.987], [6.79, 3.743, 9.849], [7.717, 6.801, 5.756], [5.443, 2.107, 5.894], [2.614, 6.814, 5.403], [1.752, 9.341, 5.869], [2.223, 7.034, 10.078], [5.653, 4.68, 9.05], [9.348, 0.839, 7.212], [1.266, 7.563, 7.596], [8.824, 4.278, 12.101], [9.539, 5.99, 7.2], [3.376, 6.123, 7.821], [5.132, 7.402, 12.102], [9.586, 5.076, 10.924], [9.103, 8.836, 6.342], [5.479, 8.119, 13.508], [0.408, 1.417, 9.253], [10.342, 3.314, 7.241], [6.996, 8.961, 16.23], [7.531, 2.431, 10.528], [9.23, 7.217, 6.156], [2.895, 1.67, 11.869], [7.229, 7.358, 15.736], [4.772, 5.421, 10.187], [9.285, 4.601, 9.402], [0.126, 1.591, 10.84], [4.172, 0.146, 9.198], [1.758, 6.32, 11.47], [7.19, 0.946, 17.096], [9.13, 8.503, 13.039], [0.95, 7.478, 12.282], [9.864, 7.175, 12.516], [7.96, 9.428, 8.436], [1.52, 2.371, 11.328], [7.792, 9.523, 10.992], [6.523, 4.466, 5.945], [3.907, 4.44, 5.808], [3.986, 0.092, 6.053], [6.996, 10.05, 9.665], [1.427, 7.761, 5.979], [8.323, 10.082, 7.01], [4.026, 2.529, 12.693], [3.097, 5.784, 12.181], [5.176, 6.732, 6.046], [1.083, 5.178, 8.632], [6.45, 5.825, 8.163], [5.37, 0.556, 8.193], [7.486, 2.228, 18.616], [3.699, 0.902, 16.634], [7.339, 4.303, 20.95], [9.788, 5.991, 13.636], [3.851, 1.536, 14.807], [8.565, 7.956, 18.508], [7.34, 8.084, 22.329], [0.344, 6.837, 20.748], [3.839, 4.309, 20.96], [5.59, 5.42, 21.234], [3.838, 8.087, 22.335], [5.907, 7.926, 18.676], [5.59, 0.176, 21.242], [0.34, 4.308, 20.96], [9.089, 1.538, 22.722], [5.351, 2.743, 18.246], [2.088, 1.543, 22.73], [3.839, 2.839, 22.353], [5.59, 1.54, 22.72], [0.038, 7.212, 18.757], [7.35, 6.238, 18.656], [9.242, 5.568, 19.175], [2.09, 9.235, 22.766], [2.089, 3.988, 22.773], [5.735, 1.107, 14.455], [0.407, 6.017, 17.252], [9.086, 3.983, 22.771], [0.342, 9.562, 20.95], [3.832, 1.59, 20.767], [8.825, 7.23, 15.727], [2.088, 6.793, 22.713], [6.793, 2.169, 11.928], [7.338, 1.585, 20.764], [9.453, 0.334, 15.718], [5.621, 0.267, 19.132], [5.52, 5.453, 19.139], [5.586, 4.912, 12.656], [5.979, 3.154, 13.377], [3.883, 5.414, 17.134], [3.827, 6.838, 20.749], [7.101, 9.497, 18.379], [0.341, 8.085, 22.334], [5.592, 9.231, 22.761], [2.09, 0.181, 21.247], [7.34, 9.558, 20.943], [3.311, 8.225, 17.361], [9.17, 6.656, 11.14], [3.838, 9.562, 20.95], [2.623, 8.576, 15.591], [0.339, 2.838, 22.354], [7.424, 0.244, 15.241], [9.091, 6.788, 22.702], [3.785, 1.452, 18.571], [9.089, 5.419, 21.234], [2.089, 5.425, 21.238], [3.903, 6.776, 18.566], [8.763, 0.188, 19.034], [5.592, 3.985, 22.772], [9.549, 2.622, 18.352], [2.467, 3.107, 18.578], [5.588, 6.791, 22.7], [0.341, 1.59, 20.767], [7.339, 2.836, 22.35], [10.203, 4.431, 15.542], [4.752, 3.334, 15.274], [9.088, 9.228, 22.76], [0.547, 8.853, 17.726], [0.191, 0.568, 13.86], [9.091, 0.175, 21.243], [1.452, 10.171, 15.344], [7.338, 6.832, 20.746], [5.458, 4.295, 16.982], [7.392, 4.108, 17.865], [10.402, 2.456, 13.801], [8.497, 0.372, 13.428], [9.31, 3.913, 13.89], [1.023, 2.119, 16.634], [10.384, 6.275, 15.455], [7.684, 3.383, 14.475], [0.087, 0.311, 11.832], [2.018, 6.015, 19.159], [6.626, 6.219, 16.713], [0.319, 0.379, 17.523], [0.704, 3.839, 17.9], [1.425, 7.153, 15.056]]}, "structure_after_r2SCAN": {"cell_angstrom": [10.5, 10.5, 28.0], "elements": "O O Si Si Si Si O Si O O O Si O O O O O O O O Si Si Si Si O O O O O O O Si O O O O O O Si O Si O O O Si Si Si Si O O Si Si Si O O O Si O O O O O O Si Si Si O O O O O O Hf O O O Hf O Hf O O Hf Hf O Hf O O O O Hf O Hf Hf O O O O O O O O O O O O O O O O Hf O O Hf Hf O Hf O O O O Hf Hf Hf O Hf Hf Hf Hf O O O O O O Hf O O O O Hf Hf O O Hf O O O Ti O Ti O O O O Pa Pa O", "tags": "0100001111100111010100100100001000100110110110111110111110110001001100001121112222212221222111221122212121111112122221121212122112112221121121211111111111111", "positions_angstrom": [[1.488, 1.186, 7.027], [3.529, 1.002, 10.455], [5.208, 3.607, 6.371], [2.001, 6.512, 8.592], [0.108, 1.765, 7.721], [2.524, 10.424, 6.801], [9.11, 2.343, 10.77], [7.846, 9.612, 12.517], [2.36, 0.876, 13.199], [6.375, 9.409, 13.242], [7.241, 1.153, 9.593], [10.142, 4.735, 8.021], [2.964, 9.984, 8.32], [0.589, 5.134, 11.256], [5.357, 9.66, 9.939], [6.119, 7.167, 14.257], [0.076, 7.246, 5.227], [1.58, 0.526, 18.904], [6.92, 10.474, 6.239], [3.952, 8.763, 14.194], [5.449, 0.636, 6.573], [6.545, 5.991, 6.512], [4.551, 5.904, 11.694], [3.738, 6.014, 6.236], [5.057, 3.62, 7.987], [6.776, 3.763, 9.85], [7.717, 6.801, 5.756], [5.443, 2.107, 5.894], [2.614, 6.814, 5.403], [1.752, 9.341, 5.869], [2.168, 7.051, 10.078], [5.653, 4.68, 9.05], [9.348, 0.839, 7.212], [1.266, 7.563, 7.596], [8.678, 4.326, 12.041], [9.539, 5.99, 7.2], [3.376, 6.123, 7.821], [4.925, 7.477, 11.974], [9.482, 5.116, 10.886], [9.103, 8.836, 6.342], [5.231, 8.206, 13.382], [0.35, 1.394, 9.252], [10.342, 3.314, 7.241], [6.624, 9.035, 16.129], [7.482, 2.445, 10.532], [9.23, 7.217, 6.156], [2.816, 1.708, 11.806], [6.884, 7.442, 15.638], [4.706, 5.411, 10.143], [9.249, 4.606, 9.371], [0.051, 1.605, 10.824], [4.172, 0.146, 9.198], [1.651, 6.346, 11.456], [6.746, 1.033, 16.984], [8.982, 8.55, 13.016], [0.82, 7.518, 12.234], [9.725, 7.241, 12.442], [7.96, 9.428, 8.436], [1.436, 2.396, 11.284], [7.73, 9.502, 10.959], [6.523, 4.466, 5.945], [3.907, 4.44, 5.808], [3.986, 0.092, 6.053], [6.963, 10.055, 9.634], [1.427, 7.761, 5.979], [8.323, 10.082, 7.01], [3.899, 2.648, 12.594], [2.984, 5.779, 12.158], [5.176, 6.732, 6.046], [1.083, 5.178, 8.632], [6.45, 5.825, 8.163], [5.37, 0.556, 8.193], [7.014, 2.341, 18.499], [3.348, 1.015, 16.499], [6.821, 4.443, 20.838], [9.589, 6.058, 13.561], [3.628, 1.699, 14.705], [8.043, 8.08, 18.411], [6.822, 8.224, 22.217], [-0.174, 6.977, 20.636], [3.321, 4.449, 20.848], [5.072, 5.56, 21.121], [3.319, 8.227, 22.223], [5.384, 8.049, 18.546], [5.072, 0.316, 21.13], [-0.179, 4.448, 20.847], [8.571, 1.678, 22.61], [4.892, 2.86, 18.148], [1.57, 1.683, 22.617], [3.321, 2.979, 22.241], [5.071, 1.68, 22.608], [-0.487, 7.364, 18.661], [6.855, 6.353, 18.566], [8.748, 5.692, 19.06], [1.571, 9.375, 22.654], [1.571, 4.128, 22.66], [5.502, 1.235, 14.356], [-0.049, 6.181, 17.182], [8.568, 4.123, 22.659], [-0.176, 9.702, 20.838], [3.314, 1.73, 20.654], [8.476, 7.299, 15.637], [1.57, 6.933, 22.601], [6.695, 2.206, 11.91], [6.82, 1.725, 20.652], [9.087, 0.456, 15.692], [5.115, 0.393, 19.018], [5.007, 5.576, 19.014], [5.501, 5.0, 12.598], [5.84, 3.231, 13.309], [3.405, 5.57, 16.988], [3.309, 6.978, 20.637], [6.579, 9.6, 18.276], [-0.177, 8.225, 22.222], [5.073, 9.371, 22.649], [1.571, 0.321, 21.135], [6.821, 9.698, 20.831], [2.85, 8.389, 17.258], [9.063, 6.701, 11.063], [3.319, 9.702, 20.838], [2.341, 8.745, 15.442], [-0.179, 2.978, 22.242], [7.114, 0.308, 15.162], [8.572, 6.928, 22.589], [3.305, 1.579, 18.445], [8.571, 5.559, 21.121], [1.571, 5.565, 21.126], [3.387, 6.902, 18.441], [8.271, 0.326, 18.942], [5.074, 4.125, 22.66], [9.103, 2.734, 18.216], [2.046, 3.273, 18.445], [5.069, 6.931, 22.588], [-0.177, 1.73, 20.655], [6.821, 2.976, 22.238], [10.044, 4.538, 15.494], [4.513, 3.49, 15.169], [8.57, 9.368, 22.647], [0.031, 9.022, 17.711], [-0.101, 0.632, 13.835], [8.573, 0.315, 21.13], [1.081, 10.253, 15.278], [6.819, 6.972, 20.634], [4.997, 4.449, 16.921], [6.92, 4.235, 17.778], [10.243, 2.539, 13.737], [8.287, 0.417, 13.374], [9.146, 3.987, 13.831], [0.592, 2.218, 16.651], [10.09, 6.416, 15.378], [7.54, 3.443, 14.421], [-0.03, 0.341, 11.83], [1.51, 6.105, 19.042], [6.2, 6.346, 16.608], [-0.232, 0.534, 17.569], [0.277, 3.998, 17.766], [1.109, 7.317, 15.001]]}, "run_times": ["melt and quench of 2 cells with the learned potential PET-MAD, 64 runs (157 atoms): 2,881 to 5,072 s each on 4 vCPUs (AMD EPYC, Intel Xeon).", "r²SCAN relaxation, 128 runs (157 atoms): 194 to 1,286 s each on 16 vCPUs (AMD EPYC, Intel Xeon).", "HSE06 single point, 4 runs (157 atoms): 409 to 692 s each on 16 vCPUs (AMD EPYC)."]}